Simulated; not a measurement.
{"formula": "AgPd2Te3", "space_group": "P-3m1", "property": "electric field gradients and quadrupole couplings", "method": {"name": "r²SCAN", "program": "our DFT code", "known_error": "In our tests on 74 crystals, 83 quadrupole couplings of various elements lay typically 10% from the measured ones, and within 25% four times in five, though small ones can be far off."}, "notes": ["The gradients are for atoms at rest. Vzz is the tensor's principal value of largest size. A coupling is the size of eQVzz/h, for the isotope's tabulated quadrupole moment Q (Stone, IAEA, INDC(NDS)-0833, 2021). A site's number counts its element's sites in the structure's order.", "Spin–orbit coupling is left out, which can move the gradients at and beside Te. In our tests it moved some heavy elements' by next to nothing, and Bi's in Bi₂Se₃ by over half.", "The remaining notes are on the crystal's structure and ground state.", "r²SCAN puts Cu's and Ag's filled d levels too high, so such a compound's gap is typically 0.6 to 1.1 eV too narrow, and can close."], "caution": "Some of these results are doubtful; see the notes after them.", "structure": {"cell": {"a": 8.017, "c": 5.237}, "sites": [["Ag", "2d", "1/3", "2/3", 0.3264], ["Pd", "1a", 0, 0, 0], ["Pd", "3e", 0.5, 0, 0], ["Te", "6i", 0.1752, 0.8248, 0.7502]], "relaxed_in": "r²SCAN", "starting_structure": "a calculated one from the Alexandria database"}, "values": {"sites": {"Ag": {"Vzz_1e21_V_per_m2": -1.95, "asymmetry": 0.0}, "Pd1": {"Vzz_1e21_V_per_m2": 2.68, "asymmetry": 0.0, "Vzz_axis": "along c", "isotope": "105Pd", "quadrupole_coupling_size_MHz": 42.8, "highest_NQR_line_MHz": 12.8}, "Pd2": {"Vzz_1e21_V_per_m2": 5.01, "asymmetry": 0.04, "Vzz_axis": "towards a neighbouring Ag", "isotope": "105Pd", "quadrupole_coupling_size_MHz": 80.0, "highest_NQR_line_MHz": 24.0}, "Te": {"Vzz_1e21_V_per_m2": 13.5, "asymmetry": 0.84}}}, "ground_state": {"method": "r²SCAN", "program": "our DFT code", "energy_above_hull_meV_per_atom": 30, "magnetic_order": "none"}, "notes_on_the_results": {"notes": ["By Löwdin's projections, Pd1's d orbitals hold 9.19 electrons, and dxy + dx²−y² − (dxz + dyz)/2 − dz² is −0.06, with z along the axis of Vzz; Pd2's d orbitals hold 9.29 electrons, and dxy + dx²−y² − (dxz + dyz)/2 − dz² is −0.34, with z along the axis of Vzz. These counts move charge from anions to cations, so they compare only between sites with like neighbours, and to about 0.03 electron. A positive imbalance makes Vzz more positive, but uneven p orbitals, which aren't counted, often outweigh it.", "The gradient at Pd1 and Pd2 is what is left of large parts that cancel. In our repeats of gradients over 0.3 × 10²¹ V/m² that passed our other checks, our DFT code's and VASP's sizes differed by over a quarter at 3 of 36 sites of Pd and 12 of 55 of Pt.", "At Ag and Te, a coarser mesh of k-points may change the gradient by up to a quarter, or by 0.04 × 10²¹ V/m² where it is small.", "Where the asymmetry is near 1, Vzz's sign and axis say little."]}, "run_times": {"this_property": ["Our DFT code, r²SCAN single point with electric field gradients (12 atoms, 768 k-points): 22 s on 16 vCPUs (Intel Xeon).", "Our DFT code, r²SCAN single point with electric field gradients (12 atoms, 288 k-points): 53 s on 4 vCPUs (Intel Xeon).", "Our DFT code, r²SCAN single point (12 atoms, 288 k-points): 81 s on 4 vCPUs (Intel Xeon).", "Together these used 15 vCPU-minutes."]}}